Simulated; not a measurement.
{"formula": "In2Ga4Sn3", "space_group": "C2/m", "property": "plasma frequency and Fermi velocity", "method": {"name": "r²SCAN", "program": "The DFT code and BoltzTraP2 26.3.1", "known_error": "In our tests on 28 metals, its plasma frequencies missed the measured ones by 13% in the median and were mostly too high, most of all in the magnets Fe and FeSn, at 1.7 and 2.6 times the measured."}, "notes": ["BoltzTraP2 interpolated the bands from 12816 irreducible k-points. The sums over the Fermi surface are at 300 K, without spin–orbit coupling. The plasma frequency is Drude's, unscreened. All electrons are taken to have one mean free path λ, which isn't calculated. Correlations that make electrons heavier are left out.", "The remaining notes are on the crystal's structure and ground state.", "r²SCAN puts grey tin, the reference for Sn, about 0.1 eV per atom too far below white tin, the metal (against the real difference in Mehl et al., arXiv:2010.07168). So a metal's formation energy can be about 0.1 eV too high for each Sn atom, as our fit to measured intermetallics also finds, with a wide scatter. That changes its energy above the hull only where elemental Sn is a competing phase."], "caution": "The crystal's structure or ground state is in some doubt; see the notes after the results.", "structure": {"cell": {"a": 12.852, "b": 3.912, "c": 8.668, "beta": 78.39}, "sites": [["In", "4i", 0.3067, 0, 0.125], ["Ga", "4i", -0.0046, 0, 0.6579], ["Ga", "4i", 0.3688, 0, 0.7876], ["Sn", "2a", 0, 0, 0], ["Sn", "4i", 0.3446, 0, 0.4645]], "relaxed_in": "r²SCAN", "starting_structure": "a calculated one from the Alexandria database"}, "values": {"plasma_frequency_eV": 7.6, "rms_fermi_velocity_1e5_m_per_s": 10.9, "resistivity_times_mean_free_path_1e-16_ohm_m2": 9.83, "lowest_plasma_frequency_eV": 6.6, "highest_plasma_frequency_eV": 8.55, "resistivity_times_mean_free_path_along_best_axis_1e-16_ohm_m2": 8.08, "resistivity_times_mean_free_path_along_worst_axis_1e-16_ohm_m2": 12.2}, "ground_state": {"method": "r²SCAN", "program": "dft", "energy_above_hull_meV_per_atom": 123, "magnetic_order": "none"}, "notes_on_the_results": {"notes": ["The plasma frequency is 8.55 eV along b, 7.53 at 6° from c and 6.60 at 6° from the normal to the bc plane, with a root mean square of 7.60. On their own k-mesh, these sums have 0.45 states per eV and atom at the Fermi level.", "The resistivity times λ is 8.08 × 10⁻¹⁶ Ω m² along b, 10.1 at 3° from c and 12.2 at 3° from the normal to the bc plane, with a harmonic mean of 9.83.", "The remaining notes are on the crystal's structure and ground state.", "The crystal's relaxation moved far from the starting structure."]}, "run_times": {"this_property": ["r²SCAN single point with band energies, 18 runs (9 atoms, 200 k-points): from 11 s (bands at 112 k-points) to 52 s (bands at 2,080 k-points) on 16 vCPUs (AMD EPYC), summing to 9.7 min.", "BoltzTraP2, band interpolation and Boltzmann transport, 4 runs (9 atoms, 9 bands): from 14 s (760 irreducible k-points) to 35 s (1,990 irreducible k-points) on 4 vCPUs (AMD EPYC), summing to 85 s.", "BoltzTraP2, band interpolation and Boltzmann transport, 2 runs (9 atoms, 9 bands): 3.1 min (6,238 irreducible k-points) and 9.8 min (12,816 irreducible k-points) on 32 vCPUs (AMD EPYC).", "Together these used 9.5 vCPU-hours."]}}